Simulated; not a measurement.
{"formula": "ScRhSi2", "space_group": "Pnma", "property": "surface energy and work function", "of": {"face": "(1 0 0)", "termination": "Si (out of ScSi), with Sc (out of ScSi) at 0.18 Å, Rh at 1.16 Å, Si at 1.41 Å, Si at 1.97 Å, Rh at 2.22 Å and ScSi at 3.17 Å beneath it as cut"}, "method": {"name": "r²SCAN on a slab", "program": "dft", "known_error": "In our r²SCAN tests, work functions were 0.2 eV too low on average and up to 0.7 (37 faces of 16 crystals), and five elements' mean surface energies within 21% of measurement; compounds' are untested."}, "notes": ["The surface stress is rough: in our test on one face of a metal, it went from 0.8 to 1.9 N/m with the mesh and the thickness.", "The cut isn't flat, but goes round some atoms.", "The cut breaks 15.7 Sc–Si (2.76 to 2.80 Å), 15.7 Si–Si (2.49 to 2.64 Å), 10.4 Sc–Rh (3.11 Å), 5.2 Rh–Si (2.41 Å) and 5.2 Sc–Sc (3.41 Å) bonds per nm², for the two new faces together.", "The slab is bare and stoichiometric. A learned potential (PET-OMat) chose its cut and starting positions, from which r²SCAN relaxed it. A reconstruction may have been missed, and no other thickness was tried."], "values": {"surface_energy_J_per_m2": 1.99, "work_function_eV": 3.94, "tensile_surface_stress_averaged_over_directions_N_per_m": 1.1, "outer_atoms_move_out_from_slab_middle_A": {"Si": -0.22}}, "structure": {"cell": {"a": 6.308, "b": 4.025, "c": 9.52}, "sites": [["Sc", "4c", 0.239, 0.25, 0.3179], ["Rh", "4c", 0.0838, 0.25, 0.5991], ["Si", "4c", 0.2324, 0.25, 0.0284], ["Si", "4c", 0.4556, 0.25, 0.6579]], "relaxed_in": "r²SCAN", "starting_structure": "a measured one from the Crystallography Open Database", "slab": {"atoms": 32, "thickness_A": 12.6, "surface_cell": {"a": 4.03, "b": 9.52, "gamma": 90.0}}}, "ground_state": {"method": "r²SCAN", "program": "dft", "energy_above_hull_meV_per_atom": 0, "magnetic_order": "none"}, "run_times": {"this_property": ["The learned potential PET-OMat, first guess at the structure, which DFT may not use (16 atoms): 13 s on 4 vCPUs (AMD EPYC).", "The learned potential PET-OMat, screening and relaxations of candidate slabs, 4 runs (at most 112 atoms): from 53 s (1 face) to 3.5 min (13 faces) on 16 vCPUs, summing to 6.5 min.", "r²SCAN relaxation in a fixed cell, 3 runs (32 atoms, cell with vacuum): from 30 s (36 k-points, 6 steps) to 59 s (54 k-points, 7 steps) on 16 vCPUs (AMD EPYC), summing to 2.3 min.", "r²SCAN single point, 6 runs: from 18 s (16 atoms, 882 k-points) to 49 s (32 atoms, 84 k-points, cell with vacuum) on 16 vCPUs (AMD EPYC), summing to 3.3 min.", "Together these used 3.2 vCPU-hours.", "These runs were for 3 cuts of its faces together."]}}